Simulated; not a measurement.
{"formula": "BaCaP4O12", "space_group": "P2_1/c", "property": "effective masses", "method": {"name": "r²SCAN without spin–orbit coupling or phonons, as the bare bands' conductivity masses, averaged over each edge's carriers at 300 K", "program": "The DFT code and BoltzTraP2 26.3.1", "known_error": "We have no test on bands as narrow as its holes', whose masses depend strongly on the functional, and whose real carriers often hop as small polarons, while in our tests the electrons' masses of 12 semiconductors were 8% off HSE06's."}, "notes": ["A carrier's mass is the harmonic mean over directions.", "The distance to the next band is the least at one k-point, among the states within 0.1 eV of the edge.", "A density-of-states mass gives the effective density of states at 300 K, and can lie under the conductivity mass where a band isn't parabolic.", "Values are capped at 50 mₑ. A heavier mass is only rough, and the interpolation's noise can make it far too light.", "Coordinates of k are in the reciprocal axes of the conventional cell.", "The remaining notes are on the crystal's structure and ground state.", "The gap in r²SCAN is typically 20 to 30% too narrow, by our tests."], "structure": {"cell": {"a": 7.257, "b": 9.246, "c": 16.773, "beta": 114.65}, "sites": [["Ba", "4e", 0.1478, 0.1081, 0.1333], ["Ca", "4e", 0.3463, 0.7372, 0.8444], ["P", "4e", 0.0867, 0.1025, 0.3233], ["P", "4e", 0.2774, 0.7486, 0.5427], ["P", "4e", 0.3052, 0.5184, 0.1723], ["P", "4e", 0.3136, 0.1595, 0.9388], ["O", "4e", 0.0183, 0.7056, 0.2502], ["O", "4e", 0.0706, 0.5105, 0.1538], ["O", "4e", 0.1397, 0.654, 0.5651], ["O", "4e", 0.1904, 0.0399, 0.8838], ["O", "4e", 0.2007, 0.1861, 0.4136], ["O", "4e", 0.2166, 0.7253, 0.9473], ["O", "4e", 0.2304, 0.4988, 0.8089], ["O", "4e", 0.3006, 0.595, 0.0862], ["O", "4e", 0.3677, 0.1338, 0.6681], ["O", "4e", 0.3886, 0.1514, 0.0364], ["O", "4e", 0.4214, 0.6062, 0.2522], ["O", "4e", 0.4987, 0.1847, 0.9109]], "relaxed_in": "r²SCAN", "starting_structure": "a calculated one from the Materials Project"}, "values": {"electron_mass_mₑ": 0.54, "electron_masses_by_direction_mₑ": {"at 7° from the normal to the bc plane": 0.52, "at 7° from c": 0.54, "along b": 0.55}, "electron_density_of_states_mass_mₑ": 0.53, "effective_density_of_conduction_states_at_300_K_per_cm3": 9.7e+18, "conduction_bottom_at": "Γ", "distance_to_the_next_conduction_band_eV": 0.52, "hole_mass_mₑ": 36, "hole_masses_by_direction_mₑ": {"along b": 16, "at 2° from a": "over 50", "at 2° from the normal to the ab plane": "over 50"}, "hole_density_of_states_mass_mₑ": 18, "effective_density_of_valence_states_at_300_K_per_cm3": 2e+21, "valence_top_at": "zone-boundary point k = (0.5, 0.5, −0.5)", "distance_to_the_next_valence_band_eV": 0.0}, "ground_state": {"method": "r²SCAN", "program": "dft", "energy_above_hull_meV_per_atom": 0, "magnetic_order": "none"}, "notes_on_the_results": {"notes": ["Holes, whose edge lies at the zone-boundary point k = (0.5, 0.5, −0.5): 16.4 mₑ along b, 62 at 2° from a and 180 at 2° from the normal to the ab plane, with a harmonic mean of 36.4. Their density-of-states mass, with all bands and valleys, is 18.2 mₑ. Two bands meet at the edge."]}, "run_times": {"this_property": ["r²SCAN single point with band energies, 6 runs (72 atoms, 12 k-points): from 38 s (bands at 20 k-points) to 4.5 min (bands at 320 k-points) on 16 vCPUs (AMD EPYC), summing to 15 min.", "BoltzTraP2, band interpolation and Boltzmann transport (72 atoms, 20 bands, 349 irreducible k-points): 13 s on 4 vCPUs (AMD EPYC).", "Together these used 4.0 vCPU-hours."]}}